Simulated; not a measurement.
{"material": "amorphous Hf₁O₁.₇₁N₀.₁₉ on GaN", "family": "amorphous insulators on GaN and silicon carbide", "design": {"channel": "GaN", "host": "Hf", "guest": null, "share": 0.2, "nitrogen": 0.1}, "what": "one cell of amorphous Hf₁O₁.₇₁N₀.₁₉", "formula": "Hf34N6O59", "method": "Quenched from the melt with the learned potential PET-MAD, which also gave the vibrations, and relaxed with its cell in r²SCAN (our DFT code). The gap with vibrations is from one snapshot, so its difference from the gap at rest is noisy. A gap is at Γ. It passes over one filled level for every 20 anions, and up to as many empty ones that are spread over fewer than ten atoms. The optical permittivity is from r²SCAN in VASP.", "check_against_measurements": {"summary": "Barriers for holes were compared with 18 photoemission values from three groups, mostly of simple oxides on GaN. A change of insulator within one group's values was 0.63 eV off, against 1.03 eV for predicting no change, but among the metal oxides alone it was hardly better than predicting no change. Barriers for electrons failed the same check (1.6 eV off, no better than no change), and oxynitrides, the interface's own dipole and the other properties are unchecked.", "properties": {"barrier for holes": {"bar": "missed, with an error in a change of 0.63 eV, where 0.5 was allowed and predicting no change gives 1.03", "least_change_taken_as_resolved": "0.65 eV"}}, "failed": {"barrier for electrons": "an error in a change of 1.63 eV, against a bar of 0.50 and 1.60 for predicting no change"}}, "known_limit": "Against 12 measured cases on GaN and SiC, ten of this method's conduction edges were within about 0.8 eV, as often high as low. MgO's was about 3 eV too low, and that of an oxide of Al and Ti 1.5 eV too high. So a change in the barrier for electrons between insulators was no better than predicting none.", "caveats": ["By our own rule, a cell is partly crystallised if its cations' strongest Bragg peak is over half a perfect crystal's. Glassy ones have 0.15 to 0.4 of it, and some lie between.", "The hybrid's gaps of these glasses can miss those of real films by about 2 eV either way. Silica's is 9.9 eV against a measured 8.9 (Afanas'ev and Stesmans, 2000), and MgO's barriers on GaN are 2.3 eV for holes and 0.1 for electrons, against a measured 1.2 and 2.8 (Supardan and colleagues, 2019)."], "quench_ps": 13.8, "partly_crystallised": false, "density_g_cm3": 9.613, "optical_permittivity_zz": 4.593, "gap_ev": {"r2scan": 3.711, "hse06": 4.614, "dielectric_dependent_pbe0": 5.096, "dielectric_dependent_pbe0_with_vibrations": 5.151}, "cations": {"Hf": {"anions_around": 6.618, "median_bond_angstrom": 2.122}}, "largest_force_left_ev_angstrom": 0.037, "structure_from_learned_potential": {"lattice_angstrom": [[10.762, 0.0, 0.0], [0.0, 10.762, 0.0], [0.0, 0.0, 10.762]], "sites_fractional": [["O", 0.4274, 0.7097, 0.2682], ["O", 0.1198, 0.2056, 0.6555], ["O", 0.6025, 0.4819, 0.6622], ["Hf", 0.7606, 0.58, 0.2591], ["Hf", 0.747, 0.1939, 0.2241], ["O", 0.6638, 0.2319, 0.3977], ["Hf", 0.6127, 0.5997, 0.5062], ["Hf", 0.0024, 0.7503, 0.0113], ["O", 0.2026, 0.2129, 0.4248], ["O", 0.4399, 0.023, 0.6482], ["Hf", 0.1083, 0.842, 0.5397], ["N", 0.5912, 0.5955, 0.892], ["O", 0.8675, 0.4059, 0.9179], ["Hf", 0.865, 0.3424, 0.4144], ["O", 0.7467, 0.9774, 0.3942], ["O", 0.9613, 0.7469, 0.6283], ["O", 0.5083, 0.9196, 0.433], ["Hf", 0.5254, 0.443, 0.012], ["O", 0.9072, 0.6931, 0.3706], ["O", 0.232, 0.8267, 0.6813], ["Hf", 0.3038, 0.1633, 0.6031], ["Hf", 0.2143, 0.4986, 0.8662], ["O", 0.3863, 0.024, 0.9535], ["O", 0.0949, 0.0999, 0.9849], ["O", 0.3066, 0.6712, 0.8659], ["O", 0.6985, 0.8752, 0.8794], ["N", 0.4671, 0.8272, 0.7736], ["O", 0.6619, 0.7217, 0.3742], ["Hf", 0.2989, 0.8699, 0.8578], ["O", 0.1992, 0.6456, 0.23], ["Hf", 0.5138, 0.3246, 0.7187], ["O", 0.6991, 0.9483, 0.6505], ["Hf", 0.821, 0.8209, 0.7341], ["O", 0.8592, 0.1656, 0.0706], ["Hf", 0.9548, 0.4476, 0.0812], ["Hf", 0.558, 0.8493, 0.2567], ["Hf", 0.7491, 0.5281, 0.796], ["Hf", 0.8607, 0.8586, 0.3117], ["O", 0.7287, 0.7948, 0.171], ["Hf", 0.3953, 0.8505, 0.5771], ["O", 0.4064, 0.3338, 0.5641], ["O", 0.4025, 0.2719, 0.0062], ["Hf", 0.4673, 0.3241, 0.3835], ["Hf", 0.0058, 0.3382, 0.7244], ["Hf", 0.3189, 0.0434, 0.3386], ["Hf", 0.0284, 0.0445, 0.8065], ["O", 0.1396, 0.3237, 0.8817], ["O", 0.6188, 0.1099, 0.9279], ["O", 0.9602, 0.8981, 0.1462], ["O", 0.3981, 0.4556, 0.8155], ["O", 0.9024, 0.1851, 0.8116], ["O", 0.6177, 0.1749, 0.6723], ["N", 0.0316, 0.4301, 0.4295], ["O", 0.2764, 0.8324, 0.4225], ["O", 0.4155, 0.9689, 0.2021], ["O", 0.5706, 0.4769, 0.3719], ["Hf", 0.4919, 0.1186, 0.0911], ["Hf", 0.0301, 0.1147, 0.4868], ["O", 0.6405, 0.3636, 0.864], ["O", 0.9084, 0.2384, 0.5663], ["Hf", 0.4624, 0.6331, 0.758], ["O", 0.8827, 0.4735, 0.6697], ["N", 0.4375, 0.6627, 0.5585], ["O", 0.9672, 0.8803, 0.8691], ["O", 0.9031, 0.6252, 0.1289], ["O", 0.1203, 0.4904, 0.7118], ["O", 0.3169, 0.4464, 0.3521], ["O", 0.1883, 0.8097, 0.0127], ["O", 0.1808, 0.0723, 0.2265], ["O", 0.6338, 0.5595, 0.1211], ["O", 0.0921, 0.3436, 0.146], ["O", 0.6388, 0.0445, 0.1868], ["O", 0.4409, 0.1404, 0.4561], ["O", 0.1364, 0.6583, 0.4921], ["O", 0.408, 0.2094, 0.2428], ["O", 0.3639, 0.2197, 0.7702], ["O", 0.8394, 0.6793, 0.8871], ["Hf", 0.3237, 0.6922, 0.1043], ["Hf", 0.263, 0.1805, 0.9221], ["O", 0.9878, 0.9852, 0.6341], ["O", 0.2125, 0.0162, 0.5199], ["O", 0.3616, 0.52, 0.0563], ["N", 0.933, 0.1729, 0.3173], ["Hf", 0.6206, 0.0639, 0.5056], ["O", 0.4955, 0.7915, 0.0622], ["Hf", 0.1575, 0.3567, 0.3179], ["Hf", 0.2948, 0.6396, 0.3883], ["Hf", 0.9633, 0.5856, 0.524], ["Hf", 0.0177, 0.0807, 0.1549], ["N", 0.8273, 0.3988, 0.2241], ["O", 0.0101, 0.9357, 0.401], ["O", 0.719, 0.6795, 0.6656], ["O", 0.0805, 0.5767, 0.9794], ["Hf", 0.7611, 0.2298, 0.9274], ["O", 0.2134, 0.0332, 0.7936], ["O", 0.7889, 0.5142, 0.4522], ["Hf", 0.6591, 0.7347, 0.9996], ["Hf", 0.5734, 0.9928, 0.7872], ["O", 0.6286, 0.2821, 0.0988]]}, "structure_after_r2scan": {"lattice_angstrom": [[10.506, -0.175, 0.164], [-0.175, 10.822, 0.05], [0.164, 0.05, 10.788]], "sites_fractional": [["O", 0.436, 0.7043, 0.2664], ["O", 0.1063, 0.1922, 0.6577], ["O", 0.6023, 0.4857, 0.6611], ["Hf", 0.7316, 0.5616, 0.251], ["Hf", 0.7506, 0.1864, 0.2339], ["O", 0.6627, 0.2346, 0.4027], ["Hf", 0.6341, 0.6094, 0.5135], ["Hf", 0.993, 0.7517, 0.0127], ["O", 0.2001, 0.2096, 0.4294], ["O", 0.4421, 0.0178, 0.6449], ["Hf", 0.1045, 0.8366, 0.5272], ["N", 0.5845, 0.5978, 0.8877], ["O", 0.8662, 0.4057, 0.9243], ["Hf", 0.8679, 0.3525, 0.4186], ["O", 0.7712, 0.9996, 0.3781], ["O", 0.9847, 0.7291, 0.6646], ["O", 0.5312, 0.9126, 0.4325], ["Hf", 0.5033, 0.4443, 0.9998], ["O", 0.9513, 0.7441, 0.4326], ["O", 0.231, 0.834, 0.6718], ["Hf", 0.3002, 0.1515, 0.6098], ["Hf", 0.2021, 0.497, 0.8646], ["O", 0.3752, 0.0231, 0.9569], ["O", 0.085, 0.085, 0.9831], ["O", 0.2886, 0.6675, 0.839], ["O", 0.7057, 0.8793, 0.8677], ["N", 0.4679, 0.8255, 0.7721], ["O", 0.6957, 0.7293, 0.3701], ["Hf", 0.292, 0.8662, 0.8482], ["O", 0.1971, 0.6466, 0.2429], ["Hf", 0.5162, 0.3219, 0.7174], ["O", 0.7037, 0.9504, 0.6392], ["Hf", 0.8367, 0.8296, 0.7239], ["O", 0.8638, 0.1552, 0.0814], ["Hf", 0.9519, 0.4564, 0.0874], ["Hf", 0.5556, 0.8569, 0.2505], ["Hf", 0.75, 0.5293, 0.804], ["Hf", 0.8609, 0.8479, 0.3144], ["O", 0.7199, 0.7988, 0.1575], ["Hf", 0.3998, 0.8469, 0.5689], ["O", 0.4076, 0.3235, 0.5648], ["O", 0.3986, 0.2715, 0.011], ["Hf", 0.4711, 0.322, 0.3858], ["Hf", 0.9937, 0.3272, 0.7253], ["Hf", 0.299, 0.0525, 0.3364], ["Hf", 0.026, 0.0462, 0.8048], ["O", 0.1355, 0.3151, 0.8747], ["O", 0.6162, 0.1059, 0.9266], ["O", 0.9614, 0.8886, 0.1471], ["O", 0.3926, 0.4513, 0.8171], ["O", 0.8932, 0.1786, 0.8189], ["O", 0.6174, 0.174, 0.6684], ["N", 0.0423, 0.4326, 0.4297], ["O", 0.2811, 0.8342, 0.4193], ["O", 0.4021, 0.967, 0.2092], ["O", 0.5828, 0.4826, 0.3767], ["Hf", 0.4876, 0.1156, 0.0916], ["Hf", 0.0206, 0.115, 0.4864], ["O", 0.6369, 0.3618, 0.8655], ["O", 0.8957, 0.2352, 0.5661], ["Hf", 0.458, 0.6329, 0.7521], ["O", 0.8701, 0.4591, 0.6697], ["N", 0.4483, 0.6633, 0.5523], ["O", 0.9684, 0.8795, 0.8689], ["O", 0.8989, 0.6295, 0.1521], ["O", 0.1064, 0.4857, 0.7091], ["O", 0.3211, 0.4389, 0.3484], ["O", 0.1883, 0.8045, 0.0115], ["O", 0.1962, 0.1231, 0.1981], ["O", 0.6145, 0.5462, 0.1139], ["O", 0.0979, 0.3681, 0.137], ["O", 0.6307, 0.0392, 0.1886], ["O", 0.4344, 0.1293, 0.4527], ["O", 0.1599, 0.6515, 0.5114], ["O", 0.4192, 0.2129, 0.2463], ["O", 0.3651, 0.2147, 0.7738], ["O", 0.8339, 0.676, 0.9037], ["Hf", 0.3172, 0.6968, 0.1097], ["Hf", 0.2572, 0.175, 0.9292], ["O", 0.9698, 0.968, 0.6307], ["O", 0.201, 0.0141, 0.5186], ["O", 0.3415, 0.5296, 0.044], ["N", 0.9519, 0.1971, 0.3177], ["Hf", 0.6244, 0.065, 0.5037], ["O", 0.4858, 0.7991, 0.0558], ["Hf", 0.1529, 0.3446, 0.3102], ["Hf", 0.3037, 0.6266, 0.3913], ["Hf", 0.9819, 0.5809, 0.5464], ["Hf", 0.0203, 0.0735, 0.167], ["N", 0.8166, 0.3942, 0.2278], ["O", 0.0303, 0.9639, 0.3635], ["O", 0.7307, 0.6816, 0.6661], ["O", 0.0705, 0.5805, 0.9779], ["Hf", 0.7571, 0.2323, 0.9464], ["O", 0.2139, 0.0356, 0.7863], ["O", 0.8097, 0.5321, 0.4472], ["Hf", 0.6524, 0.744, 0.9887], ["Hf", 0.5791, 0.9939, 0.7811], ["O", 0.6356, 0.2668, 0.1015]]}, "run_times": ["r²SCAN and HSE06 on the channel's crystal in our DFT code (4 atoms): 11 s on 16 vCPUs (Intel Xeon).", "melt, quench and vibrations of the glass with PET-MAD, 6 runs (99 atoms): 1,754 to 2,446 s each on 4 vCPUs (AMD EPYC).", "r²SCAN relaxation of the glass in our DFT code, 6 runs (99 atoms): 129 to 827 s each on 16 vCPUs (AMD EPYC, Intel Xeon).", "levels of the glass in our DFT code, once with HSE06 and twice with dielectric-dependent PBE0, 6 runs (99 atoms): 423 to 873 s each on 16 vCPUs (AMD EPYC, Intel Xeon).", "melt and quench of the insulator on the channel with PET-MAD, 10 runs (284 atoms): 1,059 to 1,994 s each on 16 vCPUs (AMD EPYC).", "r²SCAN relaxation of the stack in our DFT code, 10 runs (374 atoms): 414 to 840 s each on 16 vCPUs (AMD EPYC, Intel Xeon)."]}